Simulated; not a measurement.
{"formula": "Yb2RhOsO6", "space_group": "C2/m", "property": "Mössbauer parameters", "of": {"nucleus": "189Os"}, "method": {"name": "r²SCAN", "program": "dft", "known_error": "These runs use the DFT code's usual PAW data, as the ground state did."}, "notes": ["The parameters are for atoms at rest. Velocities are for the γ ray of 36.2 keV. The coupling is eQVzz, for the ground level's tabulated quadrupole moment Q of +860 mb (Stone, IAEA, INDC(NDS)-0833, 2021).", "The hyperfine field rests on the calculated magnetic order, leaves out its orbital and dipolar parts, which can be as large, and isn't given as a value. It has hardly been tested at this nucleus, and may be several times off.", "The isomer shift is against a source of ¹⁸⁹Ir, from the density at the nucleus by a straight line that is fitted to the measured shifts of 5 sites. So few sites, none of them in an alloy, make the known error itself unsure, and three of them are complex ions, which we calculated in salts of our own choice. We haven't compared this nucleus's calculated couplings with measured ones.", "Spin–orbit coupling is left out, which can move the gradients at and beside Yb and Os. In our tests it moved some heavy elements' by next to nothing, and Bi's in Bi₂Se₃ by over half.", "The gradients are those of the magnetic state, whose order, uneven filling of the orbitals or slight distortion can give a site a gradient or an asymmetry that the structure's symmetry forbids.", "The gradient at Os depends on how its open d shell is filled, which spin–orbit coupling, left out here, can change. In our tests on four salts of Fe with nearly degenerate d orbitals, the splittings were mostly 1.6 to 3 times too large.", "The remaining notes are on the crystal's structure and ground state.", "r²SCAN binds trivalent Yb too weakly, by about 0.6 eV for each Yb atom beyond its usual error, and divalent YbCl₂ by 0.4, in our tests against measurement. It also puts Yb's filled 4f levels too high, which narrows the gap of a compound of divalent Yb or closes it.", "The magnetic orders were compared without spin–orbit coupling, which is strong on Os, and can change which is lowest.", "r²SCAN can give a metal moments that are too large, or that the real one lacks, and can choose the wrong order."], "caution": "The crystal's structure or ground state is in some doubt; see the notes after the results.", "values": {"sites": {"Os": {"isomer_shift_mm_per_s": 0.9, "quadrupole_coupling_mm_per_s": 10.11, "Vzz_1e21_V_per_m2": 14.2, "asymmetry": 0.62, "Vzz_axis": "along b", "contact_hyperfine_field_T": null}}}, "structure": {"cell": {"a": 9.522, "b": 5.406, "c": 5.506, "beta": 124.41}, "sites": [["Yb", "4i", 0.2502, 0, 0.7245], ["Rh", "2a", 0, 0, 0], ["Os", "2d", 0, 0.5, 0.5], ["O", "4i", 0.2564, 0, 0.1348], ["O", "8j", 0.0732, 0.2489, 0.3308]], "relaxed_in": "r²SCAN", "starting_structure": "a calculated one from the Alexandria database"}, "ground_state": {"method": "r²SCAN", "program": "dft", "energy_above_hull_meV_per_atom": 146, "magnetic_order": "ferromagnetic"}, "notes_on_the_results": {"notes": ["At Os the calculation gives a contact hyperfine field of −63.2 T, counted as positive along the crystal's net spin moment.", "By Löwdin's projections in the DFT code, Os's d orbitals hold 6.05 electrons, and dxy + dx²−y² − (dxz + dyz)/2 − dz² is +0.25, with z along the axis of Vzz. These counts move charge from anions to cations, so they compare only between sites with like neighbours, and to about 0.03 electron. A positive imbalance makes Vzz more positive, but uneven p orbitals, which aren't counted, often outweigh it.", "The remaining notes are on the crystal's structure and ground state.", "With an open 4f shell on Yb, the crystal may really have a gap: in our tests r²SCAN left none in NaYbS₂, to which HSE06 gave 2.2 eV."]}, "run_times": {"this_property": ["r²SCAN single point with electric field gradients (10 atoms, 15×15×15 k-mesh, spin-polarised): 2.2 min on 16 vCPUs (Intel Xeon).", "r²SCAN single point with electric field gradients on a coarser k-mesh as a check (10 atoms, 1,536 k-points, spin-polarised): 1.8 min on 16 vCPUs (Intel Xeon).", "r²SCAN single point (10 atoms, 810 k-points, spin-polarised): 65 s on 16 vCPUs (AMD EPYC).", "Together these used 81 vCPU-minutes."]}}